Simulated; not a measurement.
{"material": "amorphous SiO₂ on monolayer WS₂", "family": "amorphous insulators on monolayer channels", "design": {"channel": "WS2", "host": "Si", "guest": "Si", "share": 0.1, "nitrogen": 0}, "what": "one periodic stack of amorphous SiO₂ and monolayer WS₂, with two interfaces", "formula": "W12H8O88S24Si42", "method": "A stack is periodic, with one perfect trigonal prismatic sheet of 12 formula units between the two faces of a film of the insulator. The film was melted and quenched alone by the learned potential PET-MAD, with every mass set to 25 u, and four hydrogens on each face, which extra anions balance (two H₂O in an oxide). Restraints kept it within 21 Å, the anions apart, and each hydrogen on an anion near its face. That potential, with D3's dispersion, laid the sheet on the film and set the stack's height. Then r²SCAN+rVV10 relaxed its atoms for up to about eight steps at Γ, and r²SCAN at one other k-point lined up the sheet and the film's middle by the potentials at their atoms. The insulator's edges are medians over 6 cells of the glass alone, which PET-MAD quenched and r²SCAN relaxed. They are from PBE0 with 1/ε∞ of exact exchange, in one snapshot of PET-MAD's zero-point and 300 K vibrations. The sheet is cut from the 2H crystal, as r²SCAN+rVV10 relaxes that. Its edges are the free sheet's in HSE06, each moved as spin–orbit coupling moves r²SCAN's. The code is our DFT code, but for the crystal, the spin–orbit shifts and the glass's ε∞, which are VASP's. VASP is version 6.6.1, in our patched build r9 for the channel, and its unpatched build for the permittivity. Stacks and cells of the glass are tested by their structures, with limits of our own, and those that fail are left out of the means. A stack fails if its film flew apart in the melt, if its film is polarised, if it holds a molecule of N₂, or if it partly crystallised. A cell of the glass fails for either of the last two reasons, and also counts as partly crystallised if neighbouring cations' bond-order vectors q₆ overlap by over 0.5 on average. One with a bond between two anions is also run in r²SCAN on 2×2×2 k-points, and fails unless it has a gap of at least 0.5 eV there. Any that fail several tests are counted under only one. The method's own check against measurements was made without these tests. A film counts as polarised if its ions' formal charges, such as −2 for O, add up to a dipole of over 15 e Å, or if its potential varies by over 1 eV with depth. That potential is r²SCAN's at the atoms, less the bulk glass's, averaged over each of six layers 3 Å deep, and without the part that the two surfaces share in the median of this design's films. In 1 of the 6 cells of the glass that count, the conduction edge passes over a different number of empty levels in the snapshot than at rest, so its shift with the vibrations is partly a change of level.", "check_against_measurements": {"summary": "This method failed its check, against 20 barriers for holes by photoemission on MoS₂ and WS₂ of one or more layers. A change of insulator was 1.31 eV off (root mean square), where 0.5 was allowed and predicting no change gives 1.28. The values were 1.0 eV off, and the worst, one each of TiO₂ and ZnO, 2.5 eV. Three changes of channel on silica were 0.95 eV off, against 0.57. Six conduction edges by internal photoemission were from 0.4 eV too low to 1.4 eV too high. These figures are from before hydrogen was tethered to the anions in the melt. The channel's gap, which the barrier for electrons subtracts, is unchecked, as are the density, the permittivity and the bonds.", "properties": {}}, "caveats": ["A stack has a gap if r²SCAN gives it over 0.3 eV at its one k-point. The others are averaged in, and the mean is unsound if they are the majority.", "By our own rule, a cell is partly crystallised if its cations' strongest Bragg peak is over half a perfect crystal's. Glassy ones have 0.15 to 0.4 of it, and some lie between.", "The hybrid's gaps of these glasses can miss those of real films by about 2 eV either way. Silica's is 9.9 eV against a measured 8.9 (Afanas'ev and Stesmans, 2000).", "The quick quench leaves defects in some films, such as molecules of water, or silicon with under four anions."], "caution": "Some of these results are doubtful; see the notes after them.", "against_photoemission": "In this design's mean, the barrier for holes is 0.89 eV above one group's measured value. In this design's estimate for four sheets, against channels of more than one layer, the insulator's conduction edge over the channel's valence edge is 0.59 eV above one group's measured value, and the barrier for holes is 0.77 eV above one group's measured value.", "this_stack": {"electron_barrier_ev": 2.838, "hole_barrier_ev": 4.902, "r2scan_gap_at_one_k_point_ev": 2.462}, "mean_of_all_stacks": {"electron_barrier_ev": 2.878, "hole_barrier_ev": 4.862, "percent_with_a_gap": 100.0}, "stacks_in_the_mean": "6 of 16", "partly_crystallised": false, "strongest_bragg_peak_of_the_cations": 0.236, "closest_pair_across_without_hydrogen": {"atoms": "S–O", "angstrom": 2.85}, "hydrogens_on_no_anion": 0, "oxygens_with_two_or_more_hydrogens": 0, "silicons_with_under_four_anions": 1, "quench_ps": 13.8, "structure_from_learned_potential": {"lattice_angstrom": [[10.97, 0.0, 0.0], [-5.485, 9.5, 0.0], [0.0, 0.0, 27.889]], "sites_fractional": [["W", 0.1545, 0.6338, 0.0553], ["S", 0.8203, 0.3007, 0.9998], ["S", 0.8212, 0.301, 0.112], ["W", 0.3206, 0.967, 0.0553], ["S", 0.987, 0.6339, 0.9997], ["S", 0.9884, 0.6342, 0.1117], ["W", 0.1526, 0.1328, 0.0548], ["S", 0.8212, 0.8008, 0.9997], ["S", 0.82, 0.8003, 0.1114], ["W", 0.3208, 0.4672, 0.0545], ["S", 0.9866, 0.1337, 0.9991], ["S", 0.989, 0.1348, 0.1115], ["W", 0.4878, 0.8009, 0.0553], ["S", 0.1535, 0.4668, 0.999], ["S", 0.1558, 0.4674, 0.111], ["W", 0.4882, 0.3004, 0.0544], ["S", 0.152, 0.9658, 1.0], ["S", 0.1541, 0.9677, 0.1113], ["W", 0.6539, 0.6336, 0.0552], ["S", 0.3203, 0.2993, 0.9984], ["S", 0.3208, 0.2992, 0.1089], ["W", 0.8207, 0.9681, 0.0557], ["S", 0.4883, 0.6347, 0.999], ["S", 0.4867, 0.633, 0.1108], ["W", 0.6542, 0.1337, 0.0559], ["S", 0.3208, 0.801, 0.9993], ["S", 0.3209, 0.8008, 0.1113], ["W", 0.8211, 0.4673, 0.0559], ["S", 0.4879, 0.1333, 0.9994], ["S", 0.4864, 0.1347, 0.1113], ["W", 0.9871, 0.8, 0.0558], ["S", 0.6565, 0.4679, 0.9995], ["S", 0.6526, 0.4669, 0.1112], ["W", 0.9873, 0.3003, 0.0555], ["S", 0.6545, 0.9679, 0.9995], ["S", 0.6537, 0.9671, 0.1117], ["O", 0.2099, 0.0159, 0.7266], ["Si", 0.7223, 0.8842, 0.3084], ["Si", 0.5055, 0.7807, 0.5747], ["O", 0.1449, 0.7515, 0.4345], ["O", 0.7486, 0.8055, 0.3532], ["Si", 0.0838, 0.0638, 0.4379], ["O", 0.8865, 0.0845, 0.8372], ["O", 0.2885, 0.3571, 0.6015], ["O", 0.4067, 0.0807, 0.3551], ["O", 0.38, 0.8126, 0.5886], ["Si", 0.7846, 0.6798, 0.3594], ["O", 0.2553, 0.2522, 0.7585], ["O", 0.3324, 0.6266, 0.3328], ["O", 0.3802, 0.5885, 0.6556], ["O", 0.1886, 0.6459, 0.814], ["O", 0.9102, 0.2585, 0.4091], ["O", 0.5918, 0.8719, 0.5282], ["O", 0.9229, 0.2135, 0.6244], ["Si", 0.9602, 0.9876, 0.8429], ["O", 0.4165, 0.6531, 0.243], ["O", 0.2353, 0.8481, 0.5212], ["O", 0.3379, 0.21, 0.6643], ["Si", 0.1692, 0.7846, 0.2826], ["O", 0.2047, 0.1463, 0.2089], ["Si", 0.7345, 0.6602, 0.2555], ["O", 0.8743, 0.0246, 0.5508], ["Si", 0.2235, 0.7589, 0.5687], ["O", 0.7911, 0.6275, 0.305], ["O", 0.9286, 0.723, 0.3872], ["Si", 0.3649, 0.1228, 0.4061], ["O", 0.0053, 0.5218, 0.3834], ["Si", 0.7365, 0.021, 0.5282], ["Si", 0.4111, 0.5024, 0.2419], ["O", 0.1225, 0.0861, 0.594], ["O", 0.1145, 0.4396, 0.6754], ["O", 0.4279, 0.4399, 0.8187], ["Si", 0.0693, 0.4744, 0.8114], ["O", 0.5196, 0.4768, 0.9065], ["O", 0.9271, 0.4273, 0.8429], ["O", 0.708, 0.19, 0.8528], ["O", 0.8167, 0.19, 0.2329], ["Si", 0.216, 0.2112, 0.6313], ["O", 0.4149, 0.1504, 0.2636], ["O", 0.6642, 0.1853, 0.6987], ["O", 0.14, 0.3795, 0.36], ["O", 0.1526, 0.5903, 0.5578], ["Si", 0.055, 0.6871, 0.3861], ["O", 0.9045, 0.3245, 0.3179], ["O", 0.9349, 0.8339, 0.5627], ["Si", 0.983, 0.4937, 0.5546], ["O", 0.9268, 0.6012, 0.5404], ["O", 0.2401, 0.9762, 0.8165], ["Si", 0.8566, 0.262, 0.582], ["O", 0.748, 0.8146, 0.2603], ["Si", 0.9481, 0.7076, 0.5854], ["O", 0.5622, 0.8521, 0.3084], ["O", 0.3909, 0.2178, 0.8656], ["Si", 0.2663, 0.5566, 0.6969], ["O", 0.7374, 0.346, 0.7731], ["O", 0.9064, 0.2087, 0.7191], ["O", 0.6872, 0.054, 0.7762], ["O", 0.444, 0.6138, 0.5655], ["O", 0.3323, 0.4148, 0.1953], ["Si", 0.2036, 0.8874, 0.4694], ["O", 0.0718, 0.1885, 0.4678], ["Si", 0.9912, 0.3736, 0.3676], ["O", 0.1104, 0.7676, 0.6048], ["O", 0.699, 0.9539, 0.6964], ["O", 0.2852, 0.9815, 0.9086], ["Si", 0.2576, 0.0773, 0.2442], ["Si", 0.4097, 0.7383, 0.2893], ["O", 0.8792, 0.4122, 0.602], ["O", 0.4785, 0.2347, 0.7414], ["O", 0.8562, 0.8486, 0.8737], ["Si", 0.7564, 0.345, 0.8303], ["Si", 0.5073, 0.1851, 0.3132], ["Si", 0.5245, 0.408, 0.3786], ["O", 0.2533, 0.6923, 0.7148], ["O", 0.3294, 0.8209, 0.2737], ["O", 0.8128, 0.0539, 0.309], ["Si", 0.0114, 0.2714, 0.674], ["O", 0.401, 0.4472, 0.3763], ["Si", 0.2556, 0.0627, 0.8655], ["Si", 0.6421, 0.3067, 0.7251], ["O", 0.063, 0.6502, 0.2517], ["Si", 0.1266, 0.9254, 0.7729], ["O", 0.8835, 0.9362, 0.64], ["O", 0.5565, 0.5043, 0.6248], ["Si", 0.9553, 0.9756, 0.5873], ["O", 0.1526, 0.3847, 0.8156], ["O", 0.6278, 0.9177, 0.8608], ["O", 0.6983, 0.7072, 0.6855], ["O", 0.7129, 0.1292, 0.5626], ["O", 0.1598, 0.9228, 0.2644], ["O", 0.3507, 0.014, 0.4473], ["Si", 0.7378, 0.1003, 0.7218], ["Si", 0.1423, 0.6633, 0.7581], ["Si", 0.3208, 0.1819, 0.7222], ["O", 0.6376, 0.1629, 0.3024], ["O", 0.0265, 0.4937, 0.7563], ["Si", 0.6943, 0.571, 0.6592], ["O", 0.9325, 0.0172, 0.4113], ["Si", 0.4995, 0.3842, 0.8586], ["O", 0.0766, 0.7648, 0.7578], ["O", 0.9957, 0.9441, 0.7905], ["O", 0.3215, 0.5102, 0.7437], ["Si", 0.2974, 0.465, 0.3398], ["O", 0.6848, 0.4486, 0.6945], ["O", 0.6665, 0.551, 0.3908], ["Si", 0.7246, 0.8538, 0.6609], ["Si", 0.4176, 0.5137, 0.6117], ["O", 0.6193, 0.8254, 0.6169], ["Si", 0.9179, 0.1409, 0.4413], ["O", 0.0936, 0.947, 0.4709], ["O", 0.1123, 0.205, 0.6737], ["O", 0.7777, 0.075, 0.4738], ["O", 0.4833, 0.2848, 0.4183], ["O", 0.1111, 0.0707, 0.8712], ["O", 0.5743, 0.539, 0.2449], ["O", 0.8388, 0.6621, 0.2136], ["O", 0.5473, 0.3433, 0.3287], ["O", 0.9485, 0.3418, 0.5321], ["Si", 0.729, 0.0631, 0.8319], ["O", 0.8372, 0.6333, 0.6281], ["Si", 0.2892, 0.3965, 0.7855], ["O", 0.2141, 0.1173, 0.4002], ["O", 0.1462, 0.7679, 0.3395], ["Si", 0.7921, 0.1831, 0.2903], ["O", 0.6569, 0.4046, 0.8511], ["O", 0.3211, 0.4103, 0.2884], ["H", 0.9825, 0.6487, 0.2364], ["H", 0.2781, 0.3102, 0.1999], ["H", 0.8412, 0.7089, 0.1839], ["H", 0.8111, 0.2587, 0.2131], ["H", 0.7592, 0.8256, 0.876], ["H", 0.5289, 0.8866, 0.862], ["H", 0.447, 0.4991, 0.9131], ["H", 0.2204, 0.8823, 0.912]]}, "structure_after_r2scan": {"lattice_angstrom": [[10.97, 0.0, 0.0], [-5.485, 9.5, 0.0], [0.0, 0.0, 27.889]], "sites_fractional": [["W", 0.1334, 0.6003, 0.0543], ["S", 0.7997, 0.2672, 0.9982], ["S", 0.8005, 0.2671, 0.1108], ["W", 0.2995, 0.9339, 0.0542], ["S", 0.9663, 0.6001, 0.9982], ["S", 0.9672, 0.5998, 0.1109], ["W", 0.1322, 0.0998, 0.0537], ["S", 0.7999, 0.767, 0.9981], ["S", 0.7985, 0.7666, 0.1103], ["W", 0.2998, 0.4337, 0.0537], ["S", 0.9655, 0.1003, 0.9976], ["S", 0.9671, 0.1007, 0.1105], ["W", 0.4668, 0.7682, 0.054], ["S", 0.1327, 0.4338, 0.9977], ["S", 0.1343, 0.4336, 0.1104], ["W", 0.4669, 0.267, 0.0538], ["S", 0.1306, 0.9316, 0.9986], ["S", 0.133, 0.9343, 0.1107], ["W", 0.6327, 0.5997, 0.0539], ["S", 0.2998, 0.2664, 0.9971], ["S", 0.2991, 0.266, 0.1088], ["W", 0.7998, 0.9344, 0.0543], ["S", 0.4667, 0.6017, 0.9979], ["S", 0.4662, 0.6012, 0.1097], ["W", 0.6333, 0.1006, 0.0546], ["S", 0.2993, 0.7675, 0.9979], ["S", 0.3002, 0.7675, 0.1105], ["W", 0.8, 0.4336, 0.0547], ["S", 0.4673, 0.1002, 0.9981], ["S", 0.466, 0.1008, 0.1106], ["W", 0.966, 0.7662, 0.0547], ["S", 0.6349, 0.4336, 0.9981], ["S", 0.6322, 0.4333, 0.1107], ["W", 0.9668, 0.2671, 0.0542], ["S", 0.6338, 0.935, 0.9979], ["S", 0.633, 0.9337, 0.1107], ["O", 0.211, 0.018, 0.7236], ["Si", 0.7339, 0.9019, 0.3083], ["Si", 0.5088, 0.7854, 0.5743], ["O", 0.1605, 0.7763, 0.4354], ["O", 0.7596, 0.8256, 0.3543], ["Si", 0.0932, 0.0817, 0.4411], ["O", 0.8858, 0.0854, 0.8347], ["O", 0.2896, 0.3614, 0.6001], ["O", 0.4166, 0.0984, 0.3603], ["O", 0.3837, 0.8167, 0.5894], ["Si", 0.7963, 0.7005, 0.3615], ["O", 0.259, 0.2549, 0.7566], ["O", 0.3419, 0.6423, 0.3324], ["O", 0.3831, 0.5933, 0.6541], ["O", 0.1907, 0.6477, 0.8124], ["O", 0.9236, 0.2807, 0.4141], ["O", 0.5935, 0.8783, 0.5279], ["O", 0.9266, 0.2167, 0.6241], ["Si", 0.9623, 0.9915, 0.8403], ["O", 0.4176, 0.6607, 0.2417], ["O", 0.2412, 0.8604, 0.5233], ["O", 0.3421, 0.2153, 0.6626], ["Si", 0.1757, 0.7947, 0.2836], ["O", 0.2057, 0.1551, 0.2111], ["Si", 0.7487, 0.6782, 0.2582], ["O", 0.8751, 0.0263, 0.5508], ["Si", 0.2278, 0.765, 0.5691], ["O", 0.8083, 0.6488, 0.3077], ["O", 0.9394, 0.7435, 0.3903], ["Si", 0.3769, 0.1452, 0.4106], ["O", 0.0159, 0.542, 0.3875], ["Si", 0.739, 0.0267, 0.5283], ["Si", 0.4207, 0.5136, 0.2432], ["O", 0.1254, 0.0898, 0.5927], ["O", 0.1185, 0.4424, 0.6744], ["O", 0.4314, 0.4429, 0.8168], ["Si", 0.0718, 0.4764, 0.8096], ["O", 0.5248, 0.4827, 0.9045], ["O", 0.9299, 0.4297, 0.841], ["O", 0.7095, 0.193, 0.8515], ["O", 0.8291, 0.2197, 0.237], ["Si", 0.2192, 0.2153, 0.63], ["O", 0.4113, 0.1596, 0.2688], ["O", 0.6693, 0.1893, 0.6969], ["O", 0.1466, 0.3977, 0.361], ["O", 0.1589, 0.5976, 0.5562], ["Si", 0.0659, 0.7076, 0.3882], ["O", 0.9033, 0.3407, 0.3239], ["O", 0.939, 0.8367, 0.562], ["Si", 0.9895, 0.4989, 0.5538], ["O", 0.931, 0.6043, 0.5395], ["O", 0.2441, 0.9843, 0.8136], ["Si", 0.8625, 0.2679, 0.582], ["O", 0.7696, 0.8362, 0.2614], ["Si", 0.9503, 0.7093, 0.5847], ["O", 0.5721, 0.8632, 0.3054], ["O", 0.3944, 0.2223, 0.8642], ["Si", 0.2699, 0.5604, 0.696], ["O", 0.7402, 0.3483, 0.7715], ["O", 0.9104, 0.2113, 0.7188], ["O", 0.6879, 0.0577, 0.7749], ["O", 0.4473, 0.6189, 0.5643], ["O", 0.3592, 0.4219, 0.196], ["Si", 0.2141, 0.9073, 0.472], ["O", 0.0776, 0.202, 0.4723], ["Si", 0.9994, 0.3931, 0.3713], ["O", 0.1113, 0.7675, 0.6052], ["O", 0.7034, 0.9575, 0.6954], ["O", 0.2823, 0.9834, 0.906], ["Si", 0.2572, 0.0855, 0.2466], ["Si", 0.4173, 0.7503, 0.2878], ["O", 0.8885, 0.4193, 0.6019], ["O", 0.4806, 0.2338, 0.7397], ["O", 0.8635, 0.8509, 0.871], ["Si", 0.7588, 0.3479, 0.829], ["Si", 0.5108, 0.1985, 0.3164], ["Si", 0.5334, 0.4273, 0.3803], ["O", 0.2569, 0.6959, 0.7137], ["O", 0.3365, 0.8339, 0.274], ["O", 0.8191, 0.0717, 0.3107], ["Si", 0.0153, 0.2744, 0.6737], ["O", 0.4079, 0.4635, 0.3768], ["Si", 0.2576, 0.0683, 0.8633], ["Si", 0.6446, 0.3084, 0.7238], ["O", 0.0702, 0.6549, 0.2547], ["Si", 0.1289, 0.9296, 0.7706], ["O", 0.8878, 0.9382, 0.6395], ["O", 0.5575, 0.5072, 0.6236], ["Si", 0.9582, 0.9779, 0.5866], ["O", 0.155, 0.3868, 0.8132], ["O", 0.6271, 0.9202, 0.8595], ["O", 0.7005, 0.7094, 0.6845], ["O", 0.7176, 0.1358, 0.5631], ["O", 0.1609, 0.9284, 0.2647], ["O", 0.3625, 0.0388, 0.4529], ["Si", 0.7413, 0.1039, 0.7209], ["Si", 0.1451, 0.6667, 0.7569], ["Si", 0.3235, 0.1839, 0.7204], ["O", 0.6395, 0.174, 0.3048], ["O", 0.029, 0.497, 0.7545], ["Si", 0.6951, 0.5728, 0.6581], ["O", 0.9451, 0.0383, 0.4127], ["Si", 0.5031, 0.3884, 0.8573], ["O", 0.0797, 0.7682, 0.7567], ["O", 0.9973, 0.9477, 0.7877], ["O", 0.3264, 0.5134, 0.7421], ["Si", 0.3037, 0.4802, 0.34], ["O", 0.685, 0.4503, 0.6934], ["O", 0.675, 0.5714, 0.3919], ["Si", 0.7285, 0.8568, 0.6602], ["Si", 0.4194, 0.5177, 0.6104], ["O", 0.6241, 0.8294, 0.6159], ["Si", 0.927, 0.1578, 0.4441], ["O", 0.1016, 0.9638, 0.4739], ["O", 0.1156, 0.2073, 0.6726], ["O", 0.7824, 0.0842, 0.4745], ["O", 0.4943, 0.3081, 0.4215], ["O", 0.1143, 0.0785, 0.8674], ["O", 0.5853, 0.5608, 0.252], ["O", 0.8459, 0.6669, 0.2166], ["O", 0.5555, 0.3586, 0.3312], ["O", 0.9542, 0.3462, 0.5319], ["Si", 0.7285, 0.0649, 0.8308], ["O", 0.8369, 0.6336, 0.6266], ["Si", 0.2929, 0.399, 0.7839], ["O", 0.2254, 0.1383, 0.4044], ["O", 0.1546, 0.7828, 0.3407], ["Si", 0.7972, 0.2018, 0.2938], ["O", 0.6602, 0.4084, 0.8492], ["O", 0.324, 0.4221, 0.2889], ["H", 0.9892, 0.6512, 0.2388], ["H", 0.2953, 0.3183, 0.2009], ["H", 0.841, 0.6982, 0.1845], ["H", 0.8442, 0.303, 0.2206], ["H", 0.7669, 0.8252, 0.8765], ["H", 0.5323, 0.8973, 0.8666], ["H", 0.4532, 0.5053, 0.9123], ["H", 0.2102, 0.8875, 0.9115]]}, "definitions": "The barrier for holes is the channel's valence edge less the insulator's, and that for electrons is the insulator's conduction edge less the channel's. By our own rule, the glass's valence edge passes over one filled level for every 20 anions, which in oxides usually puts it 0.2 to 0.7 eV under the highest, and with nitrogen can put it further. Its conduction edge passes over up to as many empty levels that are spread over fewer than ten atoms.", "notes_on_the_results": {"caveats": ["The barriers rest on the dipoles of the film's faces, which the potential and the assumed amount of hydrogen set, and the standard errors leave that out. The potential feels no long-range field, and nothing keeps a film unpolarised. So a stack's barriers are for the film's middle, between faces whose own can differ by up to 1 eV in the stacks that count. An insulator that is grown on a sheet may meet it quite differently, and its screening of the sheet's gap isn't included."]}, "run_times": ["r²SCAN and HSE06 on the channel in our DFT code, 2 runs (3 to 12 atoms): 22 to 28 s each on 16 vCPUs (AMD EPYC, Intel Xeon).", "melt, quench and vibrations of the glass with PET-MAD, 6 runs (117 atoms): 2,438 to 2,602 s each on 4 vCPUs (AMD EPYC).", "r²SCAN relaxation of the glass in our DFT code, 6 runs (117 atoms): 114 to 294 s each on 16 vCPUs (AMD EPYC, Intel Xeon).", "levels of the glass in our DFT code, once with HSE06 and twice with dielectric-dependent PBE0, 6 runs (117 atoms): 205 to 374 s each on 16 vCPUs (AMD EPYC, Intel Xeon).", "melt and quench of the film with PET-MAD, 16 runs (138 atoms): 1,742 to 2,291 s each on 4 vCPUs (AMD EPYC).", "relaxation of the sheet on the film with PET-MAD and D3, 16 runs (174 atoms): 296 to 808 s each on 4 vCPUs (AMD EPYC, Intel Xeon).", "r²SCAN+rVV10 relaxation of the stack in our DFT code, 16 runs (174 atoms): 62 to 359 s each on 16 vCPUs (AMD EPYC, Intel Xeon)."]}